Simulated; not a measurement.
{"formula": "ScCoRu", "space_group": "Imma", "property": "band gap", "method": {"name": "HSE06, without phonons or spin–orbit coupling", "program": "dft", "known_error": "In our tests HSE06 closed several narrow gaps, of up to 0.3 eV, and an optical one of 0.75 eV. A zero can also be false where the real crystal has a lower symmetry."}, "notes": ["The remaining notes are on the crystal's structure and ground state.", "r²SCAN puts the magnetic metals Cr, Fe and Co too low in energy beside many of their compounds, so one that has been made can seem unstable, most of all where that element is among its competing phases.", "r²SCAN can give a metal moments that are too large, or that the real one lacks, and can choose the wrong order."], "caution": "The crystal's structure or ground state is in some doubt; see the notes after the results.", "values": {"band_gap_eV": 0.0}, "structure": {"cell": {"a": 5.078, "b": 5.096, "c": 6.979}, "sites": [["Sc", "4e", 0, 0.25, 0.6285], ["Co", "4c", 0.25, 0.25, 0.25], ["Ru", "4a", 0, 0, 0]], "relaxed_in": "r²SCAN", "starting_structure": "a calculated one, made by putting other elements into a structure from the Materials Project or the Crystallography Open Database and relaxing it with the learned potential PET-OMat"}, "ground_state": {"method": "r²SCAN", "program": "dft", "energy_above_hull_meV_per_atom": 31, "band_gap_eV": 0.0, "magnetic_order": "antiferromagnetic", "kind_of_order_is_decided_in_this_method": false}, "notes_on_the_results": {"notes": ["The remaining notes are on the crystal's structure and ground state.", "The magnetic order is undecided, since the lowest states are too close to rank with confidence."]}, "run_times": {"this_property": ["HSE06 single point with band energies (6 atoms, 6×6×6 k-mesh, bands at 10 k-points, spin-polarised): 47 s on 16 vCPUs (AMD EPYC).", "HSE06 single point (6 atoms, 6×6×6 k-mesh, spin-polarised): 34 s on 16 vCPUs (AMD EPYC).", "Together these used 22 vCPU-minutes."]}}